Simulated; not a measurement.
{"property": "hyperfine couplings of a paramagnetic defect, as ESR and ENDOR would see them", "host": "wurtzite GaN", "formula": "GaN", "defect": "Mn on a site of Ga next to an interstitial Be", "symbol": "Mn_Ga–Be_i", "charge": 2, "spin_S": "2", "method": "Every coupling is calculated by DFT, and not measured, in the plane-wave PAW program VASP 6.6.1 (a patched build), with the tensors as in Szász, Hornos, Marsman and Gali (Phys. Rev. B 88, 075202). Each is under its method's name: the screened hybrid HSE06; DD-PBE0, an unscreened hybrid with a share of 1/ε∞ = 0.184 of exact exchange (with ε∞ from r²SCAN in our DFT code); the meta-GGA r²SCAN; or the GGA PBEsol. With less exact exchange a trapped carrier tends to spread further. The cell has 156 sites, on r²SCAN's lattice from our DFT code, with the Γ point alone, a cutoff of 405 eV and the PAW files Be_sv, Ga_d_GW, Mn_pv and N. The starting structure and the spin came from an earlier search over sites, shapes and spins, in r²SCAN and HSE06 in our DFT code. HSE06 relaxed it at that spin, aiming at forces under 0.05 eV/Å. Each method was then made self-consistent at that one structure and spin, from HSE06's orbitals. To show the one k-point's error, which is probably smaller in the hybrids, PBEsol was also run on a 2×2×2 Monkhorst–Pack mesh. The contact term includes VASP's perturbative term for the core's polarisation at Mn and N, which VASP finds with a GGA's potential in every method. It leaves out the frozen core's polarisation at Ga. No zero-field splitting is given, since this method can't give one for spins on heavier atoms or on separate anions. The calculation is scalar-relativistic, with no spin–orbit coupling, and so has no g shift and no orbital term. It has no vibrations either. Nuclear spins, moments and abundances are from EasySpin's table, after Stone (IAEA INDC(NDS)-0658 and 0650).", "lab_check": "For transition-metal guests' own nuclei, the method missed its check against 28 measured couplings: HSE06's median error in a coupling's size was 39%, with 8 within 30%. DD-PBE0's was 39%, r²SCAN's 51% and PBEsol's 48%. Even the 16 d³ and d⁵ ions of V to Fe, which have little orbital moment, were all too small in size in HSE06, by 30 to 57%. The 5 d⁷ and d⁸ ions of Co, Ni and Cu, whose orbital term is left out, were all too large, by 15 to 216%. For nuclei other than transition-metal guests' own, the method passed its check against 73 measured couplings of 45 centres: HSE06's median error in a coupling's size was 7%, with 65 within 30%. DD-PBE0's was 7%, r²SCAN's 10% and PBEsol's 19%. HSE06's median error in 16 measured quadrupole couplings' sizes was 8%, and 58 of 71 centres had the point group of their source's model. Signs weren't checked, and many of the measured values were read from abstracts or from others' tables. Another 8 measured centres have no finished calculation.", "known_error": "In tests in HSE06 on a few centres, the largest coupling of the atom with the most spin changed by up to 7% in a cell twice as large (5 centres, in SiC, AlN, Si₃N₄ and HfO₂), by up to 3% with a higher cutoff and finer grids (9 centres), and by under 1% when relaxed further (10). In the first two of those tests, weaker couplings changed by up to 11% and 6%. All of those were at the Γ point. For five more centres in smaller cells of InGaZnO₄, In₂O₃ and ZnO, three of them at a mean-value point, the higher cutoff and finer grids changed none by over 4%. In narrower gaps the spin reaches further, and the errors are larger: for Se⁺ in Si, in PBEsol, 512 sites on a mesh changed the nearest Si's coupling by about 20%, and a weaker one by over a factor of two. Each PAW file was tested on a few small radicals or free ions, against all-electron X2C in PySCF in the same functional, with the coupling's operator by our own code. Each isotope below has VASP's error in a for the worst test with s-like spin, and for the worst with pure p or d spin, whose a comes from polarisation alone, where there was such a test. Those errors are percentages of the all-electron HSE06 value, and a positive one lies on the side away from zero. With p or d spin, much of r²SCAN's and PBEsol's difference from HSE06 in a is this error in the core's treatment, so b and the atoms' spins compare the functionals more fairly. The field gradients weren't tested in that way. Quadrupole couplings of B, Zn, Ga, Ge and In may be somewhat off. Searching 61 defects again, with three times the random moves, found a lower state at 7 of their 183 stable charges (4%).", "definitions": "Couplings are for H = S·A·I, with the state's whole spin S, and include the sign of the isotope's magnetic moment. The isotropic part a is the contact term. The axial part b is half of the dipolar principal value of largest size, so an axial tensor has a + 2b along its axis and a − b across it. At g = 2, 28.0 MHz splits a line by 1 mT. Vzz is the electric field gradient's principal value of largest size, and η is |Vxx − Vyy|/|Vzz|. In the methods other than HSE06, b and Vzz are from the principal values whose axes lie nearest to HSE06's. An atom's spin is the net spin, in electrons, of all the space that is nearer to it than to any other atom, so a vacancy's is shared among its neighbours. The parts by angular momentum are those within its PAW sphere, which misses much of a diffuse orbital and can take in some of a neighbour's. Places are in Å from the defect's middle. They and the axes are in the Cartesian frame of the primitive cell below. A small v is a vacancy.", "notes": ["Spin lies in the d shell of Mn. Except in high-spin d⁵ and octahedral d³, the missing orbital term can change its couplings by up to a factor of three, or even their sign.", "The quadrupole coupling of Be may be somewhat too large, through its PAW file.", "In r²SCAN the a of Be is a little rough. "], "structure_in_HSE06": {"in_words": "One Be lies between the sites, with 3 N at 1.64 to 1.68 Å and 6 Ga at 2.24 to 2.61 Å. One Mn lies on a 4-fold site of Ga, with 4 N at 1.93 to 2.21 Å. Those two atoms are 3.84 Å apart.", "atoms_as_element_x_y_z_spin": ["Be 1.62 0.94 -0.43 0.01", "Mn -1.62 -0.94 0.43 3.89", "N 0.21 0.12 -0.23 0.06", "N 1.60 2.59 -0.19 0.00", "N 3.05 0.09 -0.19 0.00", "N -1.62 -0.94 2.36 -0.09", "N -1.57 -2.81 -0.14 0.02", "N -3.22 0.04 -0.15 0.02", "Ga 3.35 1.93 0.60 0.00", "Ga -0.17 1.91 0.57 0.00", "Ga 1.57 -1.11 0.57 0.00", "Ga 3.20 -0.02 -2.23 0.00", "Ga 1.58 2.78 -2.23 0.00", "Ga -0.02 -0.01 -2.22 0.00"]}, "spin_on_all_atoms_by_element": {"HSE06": {"Be": 0.01, "Ga": 0.09, "Mn": 3.89, "N": 0.01}, "DD-PBE0": {"Be": 0.01, "Ga": 0.1, "Mn": 3.83, "N": 0.06}, "r²SCAN": {"Be": 0.01, "Ga": 0.11, "Mn": 3.78, "N": 0.1}, "PBEsol": {"Be": 0.02, "Ga": 0.14, "Mn": 3.6, "N": 0.24}, "PBEsol on the mesh": {"Be": 0.02, "Ga": 0.13, "Mn": 3.6, "N": 0.25}}, "isotopes": {"⁵⁵Mn": {"I": "5/2", "γ/2π_MHz/T": 10.529, "Q_barn": 0.33, "natural_abundance_percent": 100.0, "tests_on_radicals": {"with pure d spin": {"all_electron_a_in_HSE06_MHz": -291, "VASP's_error_percent": {"HSE06": -9, "r²SCAN": 13, "PBEsol": 0}}}}, "⁹Be": {"I": "3/2", "γ/2π_MHz/T": -5.983, "Q_barn": 0.0529, "natural_abundance_percent": 100.0, "tests_on_radicals": {"with s-like spin": {"all_electron_a_in_HSE06_MHz": -180, "VASP's_error_percent": {"HSE06": 0, "r²SCAN": -8, "PBEsol": 1}}, "VASP's_error_in_b_in_HSE06_percent": -4}}, "⁶⁹Ga": {"I": "3/2", "γ/2π_MHz/T": 10.248, "Q_barn": 0.171, "natural_abundance_percent": 60.108, "tests_on_radicals": {"with s-like spin": {"all_electron_a_in_HSE06_MHz": 1783, "VASP's_error_percent": {"HSE06": -1, "r²SCAN": -3, "PBEsol": 0}}, "with pure p spin": {"all_electron_a_in_HSE06_MHz": -310, "VASP's_error_percent": {"HSE06": 22, "r²SCAN": 31, "PBEsol": 5}}, "VASP's_error_in_b_in_HSE06_percent": -2}}, "¹⁴N": {"I": "1", "γ/2π_MHz/T": 3.078, "Q_barn": 0.02044, "natural_abundance_percent": 99.632, "tests_on_radicals": {"with s-like spin": {"all_electron_a_in_HSE06_MHz": 127, "VASP's_error_percent": {"HSE06": 2, "r²SCAN": 13, "PBEsol": 5}}, "with pure p spin": {"all_electron_a_in_HSE06_MHz": 26.2, "VASP's_error_percent": {"HSE06": 6, "r²SCAN": 67, "PBEsol": 22}}, "VASP's_error_in_b_in_HSE06_percent": 3}}}, "about_the_shells": "No symmetry was imposed on the runs. The approximate point group has those of the crystal's operations that keep the nearby atoms within 0.07 Å (0.2 Å in a flexible network, if its bonds match), and the main spins and their couplings within 15%, in HSE06 or on a mesh if one was run. Spins and tensors are averaged over it, since the supercell and its k-point often have less symmetry than the defect. Where they split like nuclei by more than that, the group found is too low. A shell is the nuclei of one element that lie about as far from the defect's middle and whose principal values match within about 5% of the largest, by symmetry or by chance. Its values are their mean, and its place, neighbours and axis are those of one of them. Only the defect's own atoms, those with the most spin and the most strongly coupled are given, and none that lies nearly as close to the defect's image in the next cell. The values are for one frozen structure, whose spin can be gathered on fewer atoms than ESR finds. A real centre that hops or tunnels between like distortions shows their average, and one on another of the host's sites may differ.", "approximate_point_group": "Cs", "shells": [{"nucleus": "⁵⁵Mn", "count": 1, "role": "the defect's own and the one with the most spin in HSE06", "place_Å": "-1.62 -0.94 0.43", "neighbours": "4 N at 1.93 to 2.21 Å", "spin_on_each_atom": {"HSE06": 3.891, "DD-PBE0": 3.826, "r²SCAN": 3.781, "PBEsol": 3.604, "PBEsol on the mesh": 3.597}, "spin_in_its_sphere_in_HSE06": {"s": 0.031, "p": 0.042, "d": 3.721}, "isotropic_a_MHz": {"HSE06": -81.3, "DD-PBE0": -79.3, "r²SCAN": -54.5, "PBEsol": -68.9, "PBEsol on the mesh": -68.4}, "core's_part_of_a_in_HSE06_MHz": -241, "axial_b_MHz": {"HSE06": -22.1, "DD-PBE0": -21.7, "r²SCAN": -20.5, "PBEsol": -19.9, "PBEsol on the mesh": -20.2}, "principal_values_in_HSE06_MHz": [-125, -79.0, -39.5], "quadrupole_coupling_eQVzz/h_MHz": {"HSE06": 77.6, "DD-PBE0": 75.3, "r²SCAN": 71.6, "PBEsol": 66.4, "PBEsol on the mesh": 67.6}, "η_in_HSE06": 0.23}, {"nucleus": "⁹Be", "count": 1, "role": "the defect's own", "place_Å": "1.62 0.94 -0.43", "from_the_nearest_atom_with_the_most_spin_Å": 3.84, "neighbours": "3 N at 1.64 to 1.68 Å and 6 Ga at 2.24 to 2.61 Å", "spin_on_each_atom": {"HSE06": 0.012, "DD-PBE0": 0.013, "r²SCAN": 0.014, "PBEsol": 0.016, "PBEsol on the mesh": 0.016}, "spin_in_its_sphere_in_HSE06": {"s": 0.003, "p": 0.005}, "isotropic_a_MHz": {"HSE06": -1.18, "DD-PBE0": -1.26, "r²SCAN": -1.35, "PBEsol": -1.5, "PBEsol on the mesh": -1.56}, "axial_b_MHz": {"HSE06": -0.25, "DD-PBE0": -0.25, "r²SCAN": -0.26, "PBEsol": -0.25, "PBEsol on the mesh": -0.25}, "principal_values_in_HSE06_MHz": [-1.68, -0.94, -0.92], "axis_of_b_in_HSE06": "0.86 0.49 -0.14", "quadrupole_coupling_eQVzz/h_MHz": {"HSE06": 1.85, "DD-PBE0": 1.82, "r²SCAN": 1.78, "PBEsol": 1.72, "PBEsol on the mesh": 1.72}, "η_in_HSE06": 0.16}, {"nucleus": "⁶⁹Ga", "count": 2, "place_Å": "-1.61 -2.79 3.04", "from_the_nearest_atom_with_the_most_spin_Å": 3.2, "neighbours": "4 N at 1.93 to 1.97 Å", "spin_on_each_atom": {"HSE06": 0.009, "DD-PBE0": 0.01, "r²SCAN": 0.011, "PBEsol": 0.013, "PBEsol on the mesh": 0.013}, "spin_in_its_sphere_in_HSE06": {"s": 0.004, "p": 0.007}, "isotropic_a_MHz": {"HSE06": 17.2, "DD-PBE0": 17.6, "r²SCAN": 20.6, "PBEsol": 20.5, "PBEsol on the mesh": 20.5}, "axial_b_MHz": {"HSE06": 1.21, "DD-PBE0": 1.27, "r²SCAN": 1.32, "PBEsol": 1.5, "PBEsol on the mesh": 1.5}, "principal_values_in_HSE06_MHz": [19.6, 16.2, 15.8], "axis_of_b_in_HSE06": "-0.01 0.89 -0.45", "quadrupole_coupling_eQVzz/h_MHz": {"HSE06": 8.65, "DD-PBE0": 8.56, "r²SCAN": 8.2, "PBEsol": 8.3, "PBEsol on the mesh": 8.33}, "η_in_HSE06": 0.8}, {"nucleus": "⁶⁹Ga", "count": 1, "place_Å": "-0.03 -0.02 3.07", "from_the_nearest_atom_with_the_most_spin_Å": 3.22, "neighbours": "4 N at 1.94 to 1.98 Å", "spin_on_each_atom": {"HSE06": 0.006, "DD-PBE0": 0.007, "r²SCAN": 0.009, "PBEsol": 0.01, "PBEsol on the mesh": 0.01}, "spin_in_its_sphere_in_HSE06": {"s": 0.004, "p": 0.004, "d": -0.001}, "isotropic_a_MHz": {"HSE06": 17.4, "DD-PBE0": 17.8, "r²SCAN": 21.1, "PBEsol": 20.7, "PBEsol on the mesh": 20.5}, "axial_b_MHz": {"HSE06": 0.83, "DD-PBE0": 0.88, "r²SCAN": 0.93, "PBEsol": 1.12, "PBEsol on the mesh": 1.1}, "principal_values_in_HSE06_MHz": [19.1, 16.6, 16.6], "axis_of_b_in_HSE06": "0.65 0.38 0.66", "quadrupole_coupling_eQVzz/h_MHz": {"HSE06": 8.26, "DD-PBE0": 8.17, "r²SCAN": 7.79, "PBEsol": 7.89, "PBEsol on the mesh": 7.91}, "η_in_HSE06": 0.23}, {"nucleus": "⁶⁹Ga", "count": 2, "place_Å": "-3.25 1.87 0.48", "from_the_nearest_atom_with_the_most_spin_Å": 3.24, "neighbours": "4 N at 1.92 to 1.95 Å", "spin_on_each_atom": {"HSE06": 0.012, "DD-PBE0": 0.013, "r²SCAN": 0.014, "PBEsol": 0.016, "PBEsol on the mesh": 0.016}, "spin_in_its_sphere_in_HSE06": {"s": 0.003, "p": 0.006, "d": 0.003}, "isotropic_a_MHz": {"HSE06": 15.5, "DD-PBE0": 16.4, "r²SCAN": 18.7, "PBEsol": 20.3, "PBEsol on the mesh": 21.2}, "axial_b_MHz": {"HSE06": 1.1, "DD-PBE0": 1.14, "r²SCAN": 1.18, "PBEsol": 1.28, "PBEsol on the mesh": 1.27}, "principal_values_in_HSE06_MHz": [17.7, 14.8, 14.0], "axis_of_b_in_HSE06": "-0.05 0.94 0.34", "quadrupole_coupling_eQVzz/h_MHz": {"HSE06": 6.52, "DD-PBE0": 6.4, "r²SCAN": 6.26, "PBEsol": 5.9, "PBEsol on the mesh": 5.88}, "η_in_HSE06": 0.98}, {"nucleus": "⁶⁹Ga", "count": 2, "place_Å": "-3.20 -3.69 0.47", "from_the_nearest_atom_with_the_most_spin_Å": 3.18, "neighbours": "4 N at 1.94 to 1.95 Å", "spin_on_each_atom": {"HSE06": 0.01, "DD-PBE0": 0.01, "r²SCAN": 0.011, "PBEsol": 0.014, "PBEsol on the mesh": 0.014}, "spin_in_its_sphere_in_HSE06": {"s": 0.003, "p": 0.005, "d": 0.002}, "isotropic_a_MHz": {"HSE06": 14.0, "DD-PBE0": 14.9, "r²SCAN": 17.0, "PBEsol": 18.5, "PBEsol on the mesh": 18.6}, "axial_b_MHz": {"HSE06": 1.03, "DD-PBE0": 1.07, "r²SCAN": 1.09, "PBEsol": 1.25, "PBEsol on the mesh": 1.24}, "principal_values_in_HSE06_MHz": [16.1, 13.4, 12.6], "axis_of_b_in_HSE06": "0.78 0.59 -0.21", "quadrupole_coupling_eQVzz/h_MHz": {"HSE06": 3.55, "DD-PBE0": 3.64, "r²SCAN": 3.6, "PBEsol": 3.96, "PBEsol on the mesh": 3.93}, "η_in_HSE06": 0.7}, {"nucleus": "⁶⁹Ga", "count": 2, "place_Å": "-1.60 -2.78 -2.12", "from_the_nearest_atom_with_the_most_spin_Å": 3.15, "neighbours": "4 N at 1.94 to 1.98 Å", "spin_on_each_atom": {"HSE06": 0.002, "DD-PBE0": 0.003, "r²SCAN": 0.003, "PBEsol": 0.004, "PBEsol on the mesh": 0.004}, "spin_in_its_sphere_in_HSE06": {"s": 0.002}, "isotropic_a_MHz": {"HSE06": 9.05, "DD-PBE0": 9.36, "r²SCAN": 11.0, "PBEsol": 10.8, "PBEsol on the mesh": 10.3}, "axial_b_MHz": {"HSE06": 0.61, "DD-PBE0": 0.61, "r²SCAN": 0.59, "PBEsol": 0.64, "PBEsol on the mesh": 0.66}, "principal_values_in_HSE06_MHz": [10.3, 8.58, 8.29], "axis_of_b_in_HSE06": "0.02 0.69 0.72", "quadrupole_coupling_eQVzz/h_MHz": {"HSE06": 8.58, "DD-PBE0": 8.68, "r²SCAN": 8.65, "PBEsol": 8.84, "PBEsol on the mesh": 8.92}, "η_in_HSE06": 0.56}, {"nucleus": "¹⁴N", "count": 1, "place_Å": "-1.62 -0.94 2.36", "from_the_nearest_atom_with_the_most_spin_Å": 1.93, "neighbours": "1 Mn at 1.93 Å and 3 Ga at 1.97 to 1.98 Å", "spin_on_each_atom": {"HSE06": -0.094, "DD-PBE0": -0.071, "r²SCAN": -0.056, "PBEsol": -0.005, "PBEsol on the mesh": -0.007}, "spin_in_its_sphere_in_HSE06": {"s": -0.007, "p": -0.086}, "isotropic_a_MHz": {"HSE06": -3.6, "DD-PBE0": -3.05, "r²SCAN": -2.23, "PBEsol": -1.96, "PBEsol on the mesh": -2.01}, "core's_part_of_a_in_HSE06_MHz": 1.49, "axial_b_MHz": {"HSE06": -1.84, "DD-PBE0": -1.65, "r²SCAN": -1.54, "PBEsol": -1.14, "PBEsol on the mesh": -1.14}, "principal_values_in_HSE06_MHz": [-7.28, -1.78, -1.72], "axis_of_b_in_HSE06": "0.12 0.07 0.99", "quadrupole_coupling_eQVzz/h_MHz": {"HSE06": 1.16, "DD-PBE0": 1.07, "r²SCAN": 0.99, "PBEsol": 0.81, "PBEsol on the mesh": 0.81}, "η_in_HSE06": 0.09}], "agreement_between_methods": {"about": "Each is against HSE06. The overlap is 1 − Σ|s − s′|/Σ(|s| + |s′|) over all atoms, and is 1 where their spins are the same. The counts and the mean are over the shells above that have a principal value of 5 MHz or more in HSE06, and the mean is of the changes' sizes, in the principal value whose axis lies nearest to that of HSE06's largest.", "DD-PBE0": {"overlap_of_the_atoms'_spins": 0.98, "shells_with_the_same_sign_of_a": "7 of 7", "same_strongest_shell": true, "mean_change_in_the_largest_principal_value_percent": 5}, "r²SCAN": {"overlap_of_the_atoms'_spins": 0.97, "shells_with_the_same_sign_of_a": "7 of 7", "same_strongest_shell": true, "mean_change_in_the_largest_principal_value_percent": 21}, "PBEsol": {"overlap_of_the_atoms'_spins": 0.93, "shells_with_the_same_sign_of_a": "7 of 7", "same_strongest_shell": true, "mean_change_in_the_largest_principal_value_percent": 25}}, "host_crystal": {"space_group": "P6_3mc", "primitive_cell_Å": ["3.1839 0.0000 0.0000", "-1.5920 2.7574 0.0000", "0.0000 0.0000 5.1846"], "supercell_matrix": [[3, -1, 1], [-2, -3, 2], [1, -2, -2]], "nearest_image_Å": 12.6}, "run_times": ["a rough start in PBEsol or PBEsol+U, an HSE06 relaxation, and the couplings in HSE06 and then in the three other methods, and in PBEsol on a mesh, in VASP (157 atoms): 14,705 s on 32 vCPUs (AMD EPYC)."]}